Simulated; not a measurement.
{"formula": "CuNi5S8", "space_group": "F-43m", "property": "plasma frequency and Fermi velocity", "method": {"name": "r²SCAN", "program": "The DFT code and BoltzTraP2 26.3.1", "known_error": "In our tests on 28 metals, its plasma frequencies missed the measured ones by 13% in the median and were mostly too high, most of all in the magnets Fe and FeSn, at 1.7 and 2.6 times the measured."}, "notes": ["BoltzTraP2 interpolated the bands from 104 irreducible k-points. The sums over the Fermi surface are at 300 K, without spin–orbit coupling. The plasma frequency is Drude's, unscreened. All electrons are taken to have one mean free path λ, which isn't calculated. Correlations that make electrons heavier are left out.", "These are the figures of the magnetic order that is given, and can change much with that order.", "The remaining notes are on the crystal's structure and ground state.", "Without a U, r²SCAN can turn an insulating sulfide or selenide with moments into a metal, as r²SCAN did GaV₄S₈ in our tests, though most such metals had no gap in HSE06 either.", "r²SCAN can give a metal moments that are too large, or that the real one lacks, and can choose the wrong order."], "values": {"plasma_frequency_eV": 2.31, "rms_fermi_velocity_1e5_m_per_s": 2.57, "resistivity_times_mean_free_path_1e-16_ohm_m2": 27.1, "spin_polarisation_of_current_percent": 87}, "structure": {"cell": {"a": 9.487}, "sites": [["Cu", "4a", 0, 0, 0], ["Ni", "4c", 0.25, 0.25, 0.25], ["Ni", "16e", 0.6249, 0.6249, 0.6249], ["S", "16e", 0.3836, 0.3836, 0.3836], ["S", "16e", 0.8644, 0.8644, 0.8644]], "relaxed_in": "r²SCAN", "starting_structure": "a calculated one from the Alexandria database"}, "ground_state": {"method": "r²SCAN", "program": "dft", "energy_above_hull_meV_per_atom": 4, "magnetic_order": "ferrimagnetic"}, "notes_on_the_results": {"notes": ["The mean plasma frequency is 2.23 eV for the majority spin and 0.59 eV for the minority spin, which add in squares. In these sums the two spins have 0.42 and 0.06 states per eV and atom, with root-mean-square velocities of 2.64 and 1.91 × 10⁵ m/s. With one relaxation time, the current's spin polarisation is 87%, in favour of the majority spin."]}, "run_times": {"this_property": ["r²SCAN single point with band energies, 5 runs (14 atoms, 432 k-points, spin-polarised): from 16 s (bands at 20 k-points) to 61 s (bands at 320 k-points) on 16 vCPUs (AMD EPYC), summing to 3.0 min.", "BoltzTraP2, band interpolation and Boltzmann transport, 3 runs (14 atoms, 15 bands): from 5 s (45 irreducible k-points) to 7 s (104 irreducible k-points) on 4 vCPUs (AMD EPYC), summing to 18 s.", "Together these used 48 vCPU-minutes."]}}